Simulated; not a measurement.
{"subject": "β-Ga₂O₃ with Bi on 4.17% of the Ga sites (1.6×10²¹ cm⁻³)", "series": ["Dopants on 4.17% of the Ga sites of β-Ga₂O₃ (1.6×10²¹ cm⁻³)", "Bi on Ga in β-Ga₂O₃"], "host": {"name": "β-Ga₂O₃", "space_group": "C2/m", "conventional_vectors_ang": {"a": [12.256, 0.0, 0.005], "b": [0.0, 3.04, 0.0], "c": [-1.389, 0.0, 5.641]}, "about": "Its lattice was relaxed beforehand in our DFT code, with r²SCAN.", "conduction_edge_at": "Γ", "valence_edge_at": "a point 0.70 Å⁻¹ from Γ"}, "cell": {"about": "One neutral dopant in a periodic cell with the undoped lattice, so the dopants form an ordered array, all of them substitutional, with no pairs, clusters or compensating defects. It doesn't show whether so much can be dissolved, or how much of it would be active in a real sample. In particular, one neutral dopant can't form a negative DX centre by taking another's electron.", "formula": "Ga23O36Bi", "nearest_dopants_apart_ang": 8.7, "vectors_ang": [[4.74, 4.56, 5.643], [-4.74, 4.56, -5.643], [-7.517, 4.56, 5.638]]}, "structure": {"method": "r²SCAN in VASP 6.6.1 (our patched build), on a k-mesh of 3×3×3, through Γ, with our own optimiser. PBEsol first relaxed 12 starts with no symmetry in a cell of 60 atoms: the dopant on each of the 2 distinct sites, and on the best one or two, with its neighbours moved out or in, with a bond broken in either of two ways, and shaken. r²SCAN then relaxed the lowest few there, each with the symmetry that it nearly had, and the best once more with no symmetry and a bond stretched. That search was repeated in a cell of 30 atoms, where free electrons cost more, and its best form, if new, was tried too. A form with less symmetry is taken only if it's lower by about 0.03 eV. In r²SCAN, a dopant whose valence differs from the replaced atom's began with a moment, and unless one is given lost it, or was lower without it. A hybrid's own relaxation, which wasn't run, might trap a carrier that this leaves free.", "known_error": "The search can miss a lower form for a dopant with two or more spare electrons. ", "site": "Ga 4i, beside 6 O", "point_group": "m", "keeps_the_site's_symmetry": true, "dopant's_move_ang": 0.23, "bonds_ang": ["O 2.208", "O 2.236", "O 2.236", "O 2.304", "O 2.354", "O 2.354"], "the_replaced_atom's_bonds_ang": ["O 1.938", "O 1.945", "O 1.945", "O 2.012", "O 2.073", "O 2.073"], "atoms_near_the_dopant_ang": ["Bi 0.000 0.000 0.000", "O 2.205 0.000 0.097", "O -0.642 1.841 1.096", "O -0.642 -1.841 1.096", "O -2.089 0.000 -0.973", "O 0.084 1.667 -1.660", "O 0.083 -1.666 -1.660", "O 0.990 0.000 2.809", "Ga -0.072 3.101 -0.239", "Ga -0.072 -3.101 -0.239", "Ga 0.025 1.582 2.780", "Ga 0.025 -1.582 2.780", "Ga -1.796 -1.521 -2.311", "Ga -1.796 1.521 -2.311", "Ga -3.360 0.000 0.388", "Ga 2.996 -1.586 0.430", "Ga 2.996 1.586 0.430", "O -2.792 0.000 2.142", "O 2.374 0.000 -2.628", "O 1.858 -3.017 0.137", "O 1.858 3.018 0.137", "Ga 1.431 1.547 -2.942", "Ga 1.431 -1.546 -2.942", "O -1.392 0.000 -3.469", "O -2.006 3.081 -0.939", "O -2.006 -3.080 -0.939"], "other_forms": [{"energy_over_it_eV": 0.54, "site": "Ga 4i, beside 4 O", "point_group": "m", "keeps_the_site's_symmetry": true, "dopant's_move_ang": 0.04, "bonds_ang": ["O 2.102", "O 2.119", "O 2.119", "O 2.181"]}, {"energy_over_it_eV": 0.54, "site": "Ga 4i, beside 4 O", "point_group": "m", "keeps_the_site's_symmetry": true, "dopant's_move_ang": 0.06, "bonds_ang": ["O 2.104", "O 2.117", "O 2.117", "O 2.178"]}]}, "lattice_strain": {"method": "r²SCAN in VASP 6.6.1 (our patched build): the doped cell's stress, less the undoped cell's and corrected for the plane waves' cutoff and the forces left on its atoms, over the host's stiffness. This is the strain that would free the cell, to first order, averaged over the dopant's orientations. It includes the free carriers' own effect. The bands below are at the undoped lattice, and the gap's further change is the undoped host's under this strain, in r²SCAN.", "known_error": "Against measured lattices, for 17 dopants in Si, Ge, diamond, GaAs, GaSb and two oxides, the median error in the strain over the dopants' density was 0.25 Å³, or 9%, with every sign right, which passed our check. In those oxides, Nb's in SrTiO₃ was 1% too large, and Sn's in In₂O₃ 37% too small. It has no layered host.", "mean_linear_strain_percent": 0.881, "by_axis_percent": {"along a": 0.855, "along b": 1.197, "normal to a and b": 0.592}, "linear_strain_over_the_dopants'_density_ang3": 5.56, "gap's_further_change_eV": -0.209}, "bands": {"method": "Each method is a self-consistent run in VASP 6.6.1 (our patched build) on the structure above, with a Gaussian smearing of 0.08 eV and no spin–orbit coupling. Our own script unfolds its orbitals by projecting them on the host's Bloch states. A doped cell's band edge is where most of the weight of the host's edge state has gone, so the dopant's own states may lie in the gap beyond it. Where the dopant splits degenerate states, an edge or valley is the mean of those that fold onto one k-point of the cell. Changes are from the same cell with no dopant, and an edge's own shift is against the mean potential at the cores of the host's atoms beyond the dopant's neighbours. A share on an atom is that of the weight within all the atoms' spheres. Carriers count as free where over half of their orbital (or 35%, if that gives a whole number of them) lies on the host's few states nearest the edge, or nearly all on its nearest dozen, and the edge itself holds some. Two filled orbitals that share one such state evenly count as one. The plane waves reach 430 eV, with the PAW files Bi_d_GW, Ga_d_GW and O_GW. Levels are from the doped cell's valence edge, and their ranges are over the k-points that were run. The dopant's own are the states with over a quarter of their weight on it, within the energies that were looked at. For these levels, an edge that isn't well defined is taken as the undoped cell's, aligned by the potential at the cores, or, in a cell with no free carriers or partly filled band, as its lowest empty level, if that is higher.", "known_error": "Which of a dopant's carriers are bound, and its own levels, weren't checked against measurements, and one dopant in a cell can't be a mixture of charge states. Mo on 6.25% of In₂O₃'s In sites has no free electrons here in HSE06, though measured Mo-doped films have 2 to 5×10²⁰ cm⁻³. In our tests on F in ZnO and Al in Si, a cutoff of 620 eV with finer grids moved the meta-GGAs' change of gap, Fermi level and mass by at most 1%. For Al in 54 atoms of Si, a finer k-mesh moved HSE06's by 3%, 1% and under 1%. The array's shape matters. For 147 dopants in two shapes of cell, scaled to one concentration, r²SCAN's change of gap differed by a median of 0.012 eV (28% of it), and for one in ten by over 0.04 eV, or more than its own size. ", "HSE06, a screened hybrid": {"k_mesh": "2×2×2, shifted off Γ", "spin": "It was run without spin.", "outcome": "It gives no free carriers.", "undoped_gap_eV": 4.149, "conduction_edge": {"note": "It isn't well defined, since the dopant spreads its weight over levels that lie well apart.", "split_between": [{"shift_eV": -2.725, "weight_percent": 21}, {"shift_eV": 0.381, "weight_percent": 77}]}, "valence_edge": {"shift_eV": -0.011, "weight_kept_percent": 90, "on_the_dopant_percent": 0.3, "split_between": [{"shift_eV": -0.057, "weight_percent": 16}, {"shift_eV": 0.004, "weight_percent": 73}]}, "gap_between_the_cell's_filled_and_empty_bands_at_the_k_points_run_eV": 2.817, "conduction_band_at_the_level_that_one_electron_for_each_dopant_would_reach": {"slope_over_the_undoped_band's": 0.95, "with_only_the_seven_nearest_put_down_to_the_array": 0.93, "with_the_array's_own_slowing": 0.85, "weight_kept_percent": 86, "on_the_dopant_percent": 2.4, "mostly_in_its_shell": "p", "on_the_replaced_atom_when_undoped_percent": 2.1}, "impurity_bands_in_the_gap": [{"mean_eV": 1.66, "range_eV": [1.43, 1.72], "filled_percent": 100, "on_the_dopant_percent": 30, "on_its_neighbours_percent": 58, "can_hold_electrons": 2}], "dopant's_own_levels": [{"shell": "s", "lies": "in the gap", "mean_eV": 1.66, "range_eV": [1.6, 1.72], "filled_percent": 100, "on_the_dopant_percent": 30}], "energies_looked_at_eV": [-1.1, 8.0]}, "r²SCAN, a meta-GGA": {"k_mesh": "4×4×4, shifted off Γ", "spin": "It was run without spin.", "outcome": "It gives no free carriers.", "undoped_gap_eV": 2.964, "conduction_edge": {"note": "It isn't well defined, since the dopant spreads its weight over levels that lie well apart.", "split_between": [{"shift_eV": -1.875, "weight_percent": 27}, {"shift_eV": 0.409, "weight_percent": 71}]}, "valence_edge": {"shift_eV": -0.016, "weight_kept_percent": 91, "on_the_dopant_percent": 0.2, "split_between": [{"shift_eV": -0.062, "weight_percent": 14}, {"shift_eV": 0.002, "weight_percent": 73}]}, "gap_between_the_cell's_filled_and_empty_bands_at_the_k_points_run_eV": 1.968, "conduction_band_at_the_level_that_one_electron_for_each_dopant_would_reach": {"slope_over_the_undoped_band's": 0.96, "with_only_the_seven_nearest_put_down_to_the_array": 0.94, "with_the_array's_own_slowing": 0.85, "weight_kept_percent": 86, "on_the_dopant_percent": 2.2, "mostly_in_its_shell": "p", "on_the_replaced_atom_when_undoped_percent": 2.0}, "impurity_bands_in_the_gap": [{"mean_eV": 1.35, "range_eV": [1.11, 1.42], "filled_percent": 100, "on_the_dopant_percent": 28, "on_its_neighbours_percent": 59, "can_hold_electrons": 2}], "dopant's_own_levels": [{"shell": "s", "lies": "in the gap", "mean_eV": 1.35, "range_eV": [1.18, 1.42], "filled_percent": 100, "on_the_dopant_percent": 28}], "energies_looked_at_eV": [-1.1, 6.9]}, "TASK, a meta-GGA made for band gaps": {"k_mesh": "4×4×4, shifted off Γ", "spin": "It was run without spin.", "outcome": "It gives no free carriers.", "undoped_gap_eV": 4.058, "conduction_edge": {"note": "It isn't well defined, since the dopant spreads its weight over levels that lie well apart.", "split_between": [{"shift_eV": -2.8, "weight_percent": 19}, {"shift_eV": 0.328, "weight_percent": 79}]}, "valence_edge": {"shift_eV": -0.014, "weight_kept_percent": 90, "on_the_dopant_percent": 0.3, "split_between": [{"shift_eV": -0.071, "weight_percent": 15}, {"shift_eV": 0.006, "weight_percent": 72}]}, "gap_between_the_cell's_filled_and_empty_bands_at_the_k_points_run_eV": 2.874, "conduction_band_at_the_level_that_one_electron_for_each_dopant_would_reach": {"slope_over_the_undoped_band's": 0.96, "with_only_the_seven_nearest_put_down_to_the_array": 0.94, "with_the_array's_own_slowing": 0.86, "weight_kept_percent": 87, "on_the_dopant_percent": 2.0, "mostly_in_its_shell": "p", "on_the_replaced_atom_when_undoped_percent": 2.1}, "impurity_bands_in_the_gap": [{"mean_eV": 1.46, "range_eV": [1.27, 1.53], "filled_percent": 100, "on_the_dopant_percent": 28, "on_its_neighbours_percent": 61, "can_hold_electrons": 2}], "dopant's_own_levels": [{"shell": "s", "lies": "in the gap", "mean_eV": 1.46, "range_eV": [1.32, 1.53], "filled_percent": 100, "on_the_dopant_percent": 28}], "energies_looked_at_eV": [-1.1, 7.9]}, "LAK, a meta-GGA made for gaps and bonding": {"k_mesh": "4×4×4, shifted off Γ", "spin": "It was run without spin.", "outcome": "It gives no free carriers.", "undoped_gap_eV": 3.243, "conduction_edge": {"note": "It isn't well defined, since the dopant spreads its weight over levels that lie well apart.", "split_between": [{"shift_eV": -2.11, "weight_percent": 24}, {"shift_eV": 0.395, "weight_percent": 74}]}, "valence_edge": {"shift_eV": -0.015, "weight_kept_percent": 91, "on_the_dopant_percent": 0.3, "split_between": [{"shift_eV": -0.067, "weight_percent": 14}, {"shift_eV": 0.005, "weight_percent": 72}]}, "gap_between_the_cell's_filled_and_empty_bands_at_the_k_points_run_eV": 2.211, "conduction_band_at_the_level_that_one_electron_for_each_dopant_would_reach": {"slope_over_the_undoped_band's": 0.96, "with_only_the_seven_nearest_put_down_to_the_array": 0.94, "with_the_array's_own_slowing": 0.85, "weight_kept_percent": 86, "on_the_dopant_percent": 2.2, "mostly_in_its_shell": "p", "on_the_replaced_atom_when_undoped_percent": 2.1}, "impurity_bands_in_the_gap": [{"mean_eV": 1.38, "range_eV": [1.15, 1.44], "filled_percent": 100, "on_the_dopant_percent": 28, "on_its_neighbours_percent": 59, "can_hold_electrons": 2}], "dopant's_own_levels": [{"shell": "s", "lies": "in the gap", "mean_eV": 1.38, "range_eV": [1.22, 1.44], "filled_percent": 100, "on_the_dopant_percent": 28}], "energies_looked_at_eV": [-1.1, 7.2]}, "agreement": "The methods agree on the number of free carriers."}, "run_times": ["PBEsol relaxation of a doped cell in VASP, 24 runs (30 to 60 atoms): 43 to 536 s each on 8 vCPUs (AMD EPYC, Intel Xeon).", "r²SCAN relaxation of a doped cell in VASP, 10 runs (30 to 60 atoms): 689 to 2,515 s each on 32 vCPUs (AMD EPYC, Intel Xeon).", "r²SCAN relaxation of a doped cell in VASP, 2 runs (30 atoms): 1,186 to 2,745 s each on 16 vCPUs (AMD EPYC, Intel Xeon).", "r²SCAN bands of the doped cell in VASP (60 atoms): 729 s on 32 vCPUs (Intel Xeon).", "r²SCAN stress of the doped cell in VASP (60 atoms): 1,150 s on 32 vCPUs (Intel Xeon).", "r²SCAN stress of the undoped cell in VASP (60 atoms): 1,383 s on 32 vCPUs (AMD EPYC).", "r²SCAN bands of the undoped cell in VASP (60 atoms): 1,016 s on 32 vCPUs (AMD EPYC).", "TASK bands of the doped cell in VASP (60 atoms): 1,069 s on 32 vCPUs (AMD EPYC).", "TASK bands of the undoped cell in VASP (60 atoms): 1,125 s on 32 vCPUs (AMD EPYC).", "LAK bands of the doped cell in VASP (60 atoms): 922 s on 32 vCPUs (AMD EPYC).", "LAK bands of the undoped cell in VASP (60 atoms): 1,066 s on 32 vCPUs (AMD EPYC).", "HSE06 bands of the doped cell in VASP (60 atoms): 6,512 s on 32 vCPUs (AMD EPYC).", "HSE06 bands of the undoped cell in VASP (60 atoms): 4,177 s on 32 vCPUs (AMD EPYC)."]}